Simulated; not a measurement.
{"formula": "Pd2GaTe3", "space_group": "P-3m1", "property": "optical response and colour of a metal", "method": {"name": "r²SCAN+rVV10", "program": "dft", "known_error": "In our tests on 21 metals, its reflectance near 633 nm missed the measured one by 4 percentage points in the median, but by 19 to 28 in copper, TiN and AuAl₂, and in an earlier test by 38 in VN."}, "notes": ["The spectrum is that of independent particles, without local fields or spin–orbit coupling. The free electrons' damping isn't calculated, but taken as 0.1 eV. The transitions between bands are smeared by 0.1 eV, and their lifetimes, which would smooth peaks and dips, are left out.", "A reflectance is a flat surface's at normal incidence, and the colour is that of its mirror reflection in daylight. They and ε are means over polarisations. The film is free-standing and has that mean ε, and the sunlight is AM1.5G. The sphere is far smaller than the wavelength, and a value for a range is a mean over photon energy.", "Local fields would change ε most for light polarised perpendicular to its layers.", "The lowest plasmon is taken as the first energy at which ε₁ rises through zero with an ε₂ under 2, or under 5 if that zero is sharp. The strongest peak of energy loss can lie far higher. Over 8 eV ε₁ often grazes zero, so the plasmon can be many eV wide, and another zero could have counted. Its energy hasn't been tested against measurement."], "values": {"unscreened_plasma_energy_of_free_electrons_eV": 3.07, "least_unscreened_plasma_energy_over_polarisations_eV": 2.82, "polarisation_of_plasmon_and_onset": "across c", "lowest_plasmon_eV": 16.99, "interband_onset_eV": null, "reflectance_percent": {"450 nm": 62, "550 nm": 68, "633 nm": 69, "650 nm": 69}, "permittivity_at_633_nm": {"ε1": -14, "ε2": 27}, "interband_ε2": {"0.5 eV": 54, "0.75 eV": 57, "1 eV": 61, "1.25 eV": 64, "1.5 eV": 40, "2 eV": 25, "3 eV": 9.8, "5 eV": 4.4}, "plasmonic_quality_−ε1/ε2_at_633_nm": 0.53, "colour_CIELAB": {"L*": 86, "a*": 0, "b*": 5, "C*": 5}, "sunlight_absorbed_by_an_opaque_piece_percent": 33, "daylight_through_a_10_nm_film_percent": 20, "width_of_hyperbolic_range_eV": 0.0, "absorption_of_a_small_sphere_in_water_um2_per_um3": {"400 to 700 nm": 16, "700 to 1350 nm": 3.1}, "mean_interband_ε2_from_800_to_2500_nm": 57}, "structure": {"cell": {"a": 7.942, "c": 5.177}, "sites": [["Pd", "1a", 0, 0, 0], ["Pd", "3e", 0.5, 0, 0], ["Ga", "2d", "1/3", "2/3", 0.2692], ["Te", "6i", 0.1713, 0.8287, 0.7364]], "relaxed_in": "r²SCAN+rVV10", "starting_structure": "a calculated one from the Alexandria database"}, "ground_state": {"method": "r²SCAN+rVV10", "program": "dft", "energy_above_hull_meV_per_atom": 92, "magnetic_order": "none"}, "notes_on_the_results": {"notes": ["The free electrons' plasma energy is 3.07 eV (3.2 across c and 2.8 along c). The plasmon is given for light polarised across c, where the crystal conducts best. That polarisation's ε₁ first rises through zero at 0.35 eV, but with an ε₂ of 77 that is too damped to count as a plasmon. The lowest zero that is sharp, or has little loss, is the plasmon at 16.99 eV.", "Up to 8 eV, the mean ε₂ of the transitions between bands has a local peak of 67 at 1.2 eV. For light polarised across c, the ε₂ of the transitions between bands is already over 1 at 0.3 eV, the lowest energy that is looked at, so no onset is given. A clear window, in which it stays under 1 just above the plasmon, is looked for only where the plasmon lies under 5 eV.", "At 633 nm, depending on the polarisation, it reflects 72% across c and 65% along c, a contrast of 7 points.", "The absorption of a small sphere of it in water has no strong, clear peak between 0.5 and 5 eV, but rises to 118 μm² per μm³ by 5 eV. The sphere's plasmon needs ε₁ near −3.5 and a small ε₂.", "From 6.30 eV to 6.49 eV, ε₁ is negative for one polarisation and positive for another, and that is the widest of several such stretches. But to count as hyperbolic it has to be larger in size than ε₂ in both, and no such range is 0.05 eV wide. Within that stretch it comes nearest at 6.40 eV, where ε is 0.13 + 4.1i across c and −1.3 + 3.6i along c."]}, "run_times": {"this_property": ["r²SCAN+rVV10 single point with independent-particle optics (12 atoms, 243 k-points, 197 bands, k·p interpolation between the k-points): 4.4 min on 4 vCPUs (Intel Xeon)."]}}